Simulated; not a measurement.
{"material": "amorphous SiZrO₄ on 4H-SiC", "family": "amorphous insulators on GaN and silicon carbide", "design": {"channel": "4H-SiC", "host": "Zr", "guest": "Si", "share": 0.5, "nitrogen": 0}, "what": "one periodic stack of amorphous SiZrO₄ and 4H-SiC(0001), with two interfaces", "formula": "Zr17C120H24O80Si137", "method": "Quenched from the melt with the learned potential PET-MAD, and partly relaxed in r²SCAN with the channel's inner planes held. The barriers use this stack's line-up, HSE06 edges for the channel, and dielectric-dependent PBE0 edges for the vibrating glass. The channel is two mirrored halves, whose backs are capped with hydrogen and face each other across a gap.", "check_against_measurements": {"summary": "Barriers for holes were compared with 18 photoemission values from three groups, mostly of simple oxides on GaN. A change of insulator within one group's values was 0.63 eV off, against 1.03 eV for predicting no change, but among the metal oxides alone it was hardly better than predicting no change. Barriers for electrons failed the same check (1.6 eV off, no better than no change), and oxynitrides, the interface's own dipole and the other properties are unchecked.", "properties": {"barrier for holes": {"bar": "missed, with an error in a change of 0.63 eV, where 0.5 was allowed and predicting no change gives 1.03", "least_change_taken_as_resolved": "0.65 eV"}}, "failed": {"barrier for electrons": "an error in a change of 1.63 eV, against a bar of 0.50 and 1.60 for predicting no change"}}, "known_limit": "Against 12 measured cases on GaN and SiC, ten of this method's conduction edges were within about 0.8 eV, as often high as low. MgO's was about 3 eV too low, and that of an oxide of Al and Ti 1.5 eV too high. So a change in the barrier for electrons between insulators was no better than predicting none.", "caveats": ["By our own rule, a cell is partly crystallised if its cations' strongest Bragg peak is over half a perfect crystal's. Glassy ones have 0.15 to 0.4 of it, and some lie between.", "The hybrid's gaps of these glasses can miss those of real films by about 2 eV either way. Silica's is 9.9 eV against a measured 8.9 (Afanas'ev and Stesmans, 2000), and MgO's barriers on GaN are 2.3 eV for holes and 0.1 for electrons, against a measured 1.2 and 2.8 (Supardan and colleagues, 2019)."], "against_photoemission": "This very pair wasn't compared. In the check's SiO₂ on 4H-SiC, the insulator's conduction edge over the channel's valence edge is 0.13 eV above one group's measured value, and the barrier for holes is 0.88 eV above one group's measured value. This design may miss by another amount.", "quench_ps": 14.1, "partly_crystallised": false, "strongest_bragg_peak_of_the_cations": 0.253, "barriers_ev": {"electrons": 1.406, "holes": 2.765}, "r2scan_gap_at_one_k_point_ev": 3.077, "largest_force_left_ev_angstrom": 0.085, "structure_from_learned_potential": {"lattice_angstrom": [[9.228, 5.328, 0.0], [-9.228, 5.328, 0.0], [0.0, 0.0, 46.44]], "sites_fractional": [["Si", 0.0025, 0.5038, 0.5896], ["Si", 0.1658, 0.8358, 0.5901], ["Si", 0.0034, 0.006, 0.5933], ["Si", 0.1683, 0.3357, 0.5912], ["Si", 0.3337, 0.668, 0.59], ["Si", 0.3351, 0.168, 0.5904], ["Si", 0.5004, 0.5022, 0.5898], ["Si", 0.6665, 0.8343, 0.5891], ["Si", 0.5022, 0.9999, 0.59], ["Si", 0.6678, 0.3352, 0.5901], ["Si", 0.8323, 0.6666, 0.5895], ["Si", 0.8338, 0.1665, 0.5896], ["C", 0.1676, 0.6702, 0.5763], ["C", 0.335, 0.0002, 0.5773], ["C", 0.1678, 0.1686, 0.5775], ["C", 0.3335, 0.5009, 0.5766], ["C", 0.5001, 0.8339, 0.576], ["C", 0.501, 0.3346, 0.5767], ["C", 0.6673, 0.6684, 0.5764], ["C", 0.8365, 0.0014, 0.5769], ["C", 0.6676, 0.1682, 0.5768], ["C", 0.8344, 0.5009, 0.5763], ["C", 0.9994, 0.8371, 0.5776], ["C", 0.0001, 0.3344, 0.5773], ["Si", 0.1668, 0.6675, 0.5358], ["Si", 0.3336, 0.9997, 0.5361], ["Si", 0.1665, 0.1669, 0.5365], ["Si", 0.3332, 0.4997, 0.5361], ["Si", 0.4997, 0.8333, 0.5357], ["Si", 0.4998, 0.3334, 0.536], ["Si", 0.6667, 0.6671, 0.5358], ["Si", 0.8346, 0.0003, 0.5361], ["Si", 0.6668, 0.1669, 0.5359], ["Si", 0.8335, 0.5, 0.5358], ["Si", 0.9998, 0.8345, 0.5364], ["Si", 0.9999, 0.3333, 0.5362], ["C", 0.1667, 0.5, 0.5224], ["C", 0.3333, 0.8333, 0.5224], ["C", 0.1667, 1.0, 0.5224], ["C", 0.3333, 0.3333, 0.5224], ["C", 0.5, 0.6667, 0.5224], ["C", 0.5, 0.1667, 0.5224], ["C", 0.6667, 0.5, 0.5224], ["C", 0.8333, 0.8333, 0.5224], ["C", 0.6667, 1.0, 0.5224], ["C", 0.8333, 0.3333, 0.5224], ["C", 0.0, 0.6667, 0.5224], ["C", 0.0, 0.1667, 0.5224], ["Si", 0.1667, 0.5, 0.4817], ["Si", 0.3333, 0.8333, 0.4817], ["Si", 0.1667, 1.0, 0.4817], ["Si", 0.3333, 0.3333, 0.4817], ["Si", 0.5, 0.6667, 0.4817], ["Si", 0.5, 0.1667, 0.4817], ["Si", 0.6667, 0.5, 0.4817], ["Si", 0.8333, 0.8333, 0.4817], ["Si", 0.6667, 1.0, 0.4817], ["Si", 0.8333, 0.3333, 0.4817], ["Si", 0.0, 0.6667, 0.4817], ["Si", 0.0, 0.1667, 0.4817], ["C", 0.1667, 0.6667, 0.4681], ["C", 0.3333, 0.0, 0.4681], ["C", 0.1667, 0.1667, 0.4681], ["C", 0.3333, 0.5, 0.4681], ["C", 0.5, 0.8333, 0.4681], ["C", 0.5, 0.3333, 0.4681], ["C", 0.6667, 0.6667, 0.4681], ["C", 0.8333, 0.0, 0.4681], ["C", 0.6667, 0.1667, 0.4681], ["C", 0.8333, 0.5, 0.4681], ["C", 0.0, 0.8333, 0.4681], ["C", 0.0, 0.3333, 0.4681], ["Si", 0.1667, 0.6667, 0.4274], ["Si", 0.3333, 0.0, 0.4274], ["Si", 0.1667, 0.1667, 0.4274], ["Si", 0.3333, 0.5, 0.4274], ["Si", 0.5, 0.8333, 0.4274], ["Si", 0.5, 0.3333, 0.4274], ["Si", 0.6667, 0.6667, 0.4274], ["Si", 0.8333, 0.0, 0.4274], ["Si", 0.6667, 0.1667, 0.4274], ["Si", 0.8333, 0.5, 0.4274], ["Si", 0.0, 0.8333, 0.4274], ["Si", 0.0, 0.3333, 0.4274], ["C", 1.0, 0.5, 0.414], ["C", 0.1667, 0.8333, 0.414], ["C", 0.0, 0.0, 0.414], ["C", 0.1667, 0.3333, 0.414], ["C", 0.3333, 0.6667, 0.414], ["C", 0.3333, 0.1667, 0.414], ["C", 0.5, 0.5, 0.414], ["C", 0.6667, 0.8333, 0.414], ["C", 0.5, 1.0, 0.414], ["C", 0.6667, 0.3333, 0.414], ["C", 0.8333, 0.6667, 0.414], ["C", 0.8333, 0.1667, 0.414], ["Si", 1.0, 0.5, 0.3732], ["Si", 0.1667, 0.8333, 0.3732], ["Si", 0.0, 0.0, 0.3732], ["Si", 0.1667, 0.3333, 0.3732], ["Si", 0.3333, 0.6667, 0.3732], ["Si", 0.3333, 0.1667, 0.3732], ["Si", 0.5, 0.5, 0.3732], ["Si", 0.6667, 0.8333, 0.3732], ["Si", 0.5, 1.0, 0.3732], ["Si", 0.6667, 0.3333, 0.3732], ["Si", 0.8333, 0.6667, 0.3732], ["Si", 0.8333, 0.1667, 0.3732], ["C", 0.1667, 0.6667, 0.3597], ["C", 0.3333, 0.0, 0.3597], ["C", 0.1667, 0.1667, 0.3597], ["C", 0.3333, 0.5, 0.3597], ["C", 0.5, 0.8333, 0.3597], ["C", 0.5, 0.3333, 0.3597], ["C", 0.6667, 0.6667, 0.3597], ["C", 0.8333, 0.0, 0.3597], ["C", 0.6667, 0.1667, 0.3597], ["C", 0.8333, 0.5, 0.3597], ["C", 0.0, 0.8333, 0.3597], ["C", 0.0, 0.3333, 0.3597], ["H", 0.1667, 0.6667, 0.3366], ["H", 0.3333, 0.0, 0.3366], ["H", 0.1667, 0.1667, 0.3366], ["H", 0.3333, 0.5, 0.3366], ["H", 0.5, 0.8333, 0.3366], ["H", 0.5, 0.3333, 0.3366], ["H", 0.6667, 0.6667, 0.3366], ["H", 0.8333, 0.0, 0.3366], ["H", 0.6667, 0.1667, 0.3366], ["H", 0.8333, 0.5, 0.3366], ["H", 0.0, 0.8333, 0.3366], ["H", 0.0, 0.3333, 0.3366], ["Si", 0.003, 0.5051, 0.999], ["Si", 0.1653, 0.835, 0.0], ["Si", 0.9981, 0.9992, 0.0019], ["Si", 0.1676, 0.3332, 0.999], ["Si", 0.3288, 0.6703, 0.9978], ["Si", 0.3345, 0.1702, 0.0014], ["Si", 0.503, 0.512, 0.9992], ["Si", 0.6685, 0.8465, 0.9982], ["Si", 0.4969, 0.0049, 0.0009], ["Si", 0.6653, 0.3357, 0.0003], ["Si", 0.8336, 0.67, 0.0004], ["Si", 0.8326, 0.1712, 0.001], ["C", 0.1665, 0.6697, 0.0139], ["C", 0.3308, 0.0021, 0.0144], ["C", 0.1666, 0.168, 0.0135], ["C", 0.3322, 0.5038, 0.012], ["C", 0.498, 0.8363, 0.012], ["C", 0.5009, 0.3415, 0.0134], ["C", 0.6689, 0.6768, 0.0126], ["C", 0.8336, 0.0048, 0.0141], ["C", 0.6654, 0.1699, 0.0144], ["C", 0.8331, 0.5015, 0.0127], ["C", 0.9995, 0.8338, 0.0143], ["C", 0.0021, 0.337, 0.0125], ["Si", 0.1669, 0.6671, 0.054], ["Si", 0.3327, 0.9999, 0.0546], ["Si", 0.1668, 0.1671, 0.0543], ["Si", 0.3329, 0.5007, 0.0535], ["Si", 0.4994, 0.8335, 0.0535], ["Si", 0.5004, 0.3352, 0.0542], ["Si", 0.667, 0.6689, 0.0538], ["Si", 0.8328, 0.0003, 0.0544], ["Si", 0.6664, 0.1672, 0.0546], ["Si", 0.8334, 0.5001, 0.0539], ["Si", 0.9999, 0.8329, 0.0546], ["Si", 0.0008, 0.3343, 0.0538], ["C", 0.1667, 0.5, 0.0677], ["C", 0.3333, 0.8333, 0.0677], ["C", 0.1667, 1.0, 0.0677], ["C", 0.3333, 0.3333, 0.0677], ["C", 0.5, 0.6667, 0.0677], ["C", 0.5, 0.1667, 0.0677], ["C", 0.6667, 0.5, 0.0677], ["C", 0.8333, 0.8333, 0.0677], ["C", 0.6667, 1.0, 0.0677], ["C", 0.8333, 0.3333, 0.0677], ["C", 0.0, 0.6667, 0.0677], ["C", 0.0, 0.1667, 0.0677], ["Si", 0.1667, 0.5, 0.1084], ["Si", 0.3333, 0.8333, 0.1084], ["Si", 0.1667, 1.0, 0.1084], ["Si", 0.3333, 0.3333, 0.1084], ["Si", 0.5, 0.6667, 0.1084], ["Si", 0.5, 0.1667, 0.1084], ["Si", 0.6667, 0.5, 0.1084], ["Si", 0.8333, 0.8333, 0.1084], ["Si", 0.6667, 1.0, 0.1084], ["Si", 0.8333, 0.3333, 0.1084], ["Si", 0.0, 0.6667, 0.1084], ["Si", 0.0, 0.1667, 0.1084], ["C", 0.1667, 0.6667, 0.122], ["C", 0.3333, 0.0, 0.122], ["C", 0.1667, 0.1667, 0.122], ["C", 0.3333, 0.5, 0.122], ["C", 0.5, 0.8333, 0.122], ["C", 0.5, 0.3333, 0.122], ["C", 0.6667, 0.6667, 0.122], ["C", 0.8333, 0.0, 0.122], ["C", 0.6667, 0.1667, 0.122], ["C", 0.8333, 0.5, 0.122], ["C", 0.0, 0.8333, 0.122], ["C", 0.0, 0.3333, 0.122], ["Si", 0.1667, 0.6667, 0.1627], ["Si", 0.3333, 0.0, 0.1627], ["Si", 0.1667, 0.1667, 0.1627], ["Si", 0.3333, 0.5, 0.1627], ["Si", 0.5, 0.8333, 0.1627], ["Si", 0.5, 0.3333, 0.1627], ["Si", 0.6667, 0.6667, 0.1627], ["Si", 0.8333, 0.0, 0.1627], ["Si", 0.6667, 0.1667, 0.1627], ["Si", 0.8333, 0.5, 0.1627], ["Si", 0.0, 0.8333, 0.1627], ["Si", 0.0, 0.3333, 0.1627], ["C", 1.0, 0.5, 0.1761], ["C", 0.1667, 0.8333, 0.1761], ["C", 0.0, 0.0, 0.1761], ["C", 0.1667, 0.3333, 0.1761], ["C", 0.3333, 0.6667, 0.1761], ["C", 0.3333, 0.1667, 0.1761], ["C", 0.5, 0.5, 0.1761], ["C", 0.6667, 0.8333, 0.1761], ["C", 0.5, 1.0, 0.1761], ["C", 0.6667, 0.3333, 0.1761], ["C", 0.8333, 0.6667, 0.1761], ["C", 0.8333, 0.1667, 0.1761], ["Si", 1.0, 0.5, 0.2169], ["Si", 0.1667, 0.8333, 0.2169], ["Si", 0.0, 0.0, 0.2169], ["Si", 0.1667, 0.3333, 0.2169], ["Si", 0.3333, 0.6667, 0.2169], ["Si", 0.3333, 0.1667, 0.2169], ["Si", 0.5, 0.5, 0.2169], ["Si", 0.6667, 0.8333, 0.2169], ["Si", 0.5, 1.0, 0.2169], ["Si", 0.6667, 0.3333, 0.2169], ["Si", 0.8333, 0.6667, 0.2169], ["Si", 0.8333, 0.1667, 0.2169], ["C", 0.1667, 0.6667, 0.2305], ["C", 0.3333, 0.0, 0.2305], ["C", 0.1667, 0.1667, 0.2305], ["C", 0.3333, 0.5, 0.2305], ["C", 0.5, 0.8333, 0.2305], ["C", 0.5, 0.3333, 0.2305], ["C", 0.6667, 0.6667, 0.2305], ["C", 0.8333, 0.0, 0.2305], ["C", 0.6667, 0.1667, 0.2305], ["C", 0.8333, 0.5, 0.2305], ["C", 0.0, 0.8333, 0.2305], ["C", 0.0, 0.3333, 0.2305], ["H", 0.1667, 0.6667, 0.2535], ["H", 0.3333, 0.0, 0.2535], ["H", 0.1667, 0.1667, 0.2535], ["H", 0.3333, 0.5, 0.2535], ["H", 0.5, 0.8333, 0.2535], ["H", 0.5, 0.3333, 0.2535], ["H", 0.6667, 0.6667, 0.2535], ["H", 0.8333, 0.0, 0.2535], ["H", 0.6667, 0.1667, 0.2535], ["H", 0.8333, 0.5, 0.2535], ["H", 0.0, 0.8333, 0.2535], ["H", 0.0, 0.3333, 0.2535], ["O", 0.0153, 0.5179, 0.9642], ["Si", 0.4609, 0.4886, 0.8062], ["Zr", 0.5076, 0.1623, 0.8228], ["O", 0.1722, 0.3164, 0.9639], ["Zr", 0.6769, 0.1981, 0.8874], ["O", 0.3061, 0.9594, 0.681], ["Si", 0.7436, 0.0332, 0.9431], ["O", 0.3998, 0.3236, 0.8182], ["O", 0.1608, 0.3422, 0.6261], ["O", 0.6684, 0.9633, 0.7383], ["O", 0.8752, 0.0453, 0.9233], ["O", 0.321, 0.4732, 0.6801], ["O", 0.3757, 0.3854, 0.9231], ["Si", 0.6641, 0.9917, 0.6384], ["O", 0.47, 0.5026, 0.7723], ["O", 0.4389, 0.4834, 0.8674], ["O", 0.6688, 0.3432, 0.6256], ["O", 0.1385, 0.5896, 0.894], ["Si", 0.518, 0.5436, 0.9297], ["O", 0.1484, 0.1151, 0.9242], ["O", 0.0942, 0.0997, 0.8191], ["Zr", 0.05, 0.7302, 0.761], ["O", 0.9123, 0.8301, 0.9185], ["Si", 0.4965, 0.173, 0.9524], ["O", 0.0157, 0.2953, 0.8045], ["O", 0.5143, 0.51, 0.6248], ["O", 0.5575, 0.628, 0.7232], ["O", 0.942, 0.6145, 0.9171], ["O", 0.7741, 0.8091, 0.6897], ["Zr", 0.2653, 0.3299, 0.8497], ["O", 0.1841, 0.1862, 0.6789], ["O", 0.815, 0.6527, 0.8627], ["Si", 0.0558, 0.4143, 0.8886], ["O", 0.6309, 0.4297, 0.7418], ["O", 0.8848, 0.3499, 0.8922], ["O", 0.4146, 0.7941, 0.6972], ["O", 0.1505, 0.8398, 0.626], ["O", 0.3063, 0.0401, 0.811], ["O", 0.0066, 0.3533, 0.6692], ["Si", 0.1378, 0.9672, 0.8189], ["O", 0.0166, 0.0232, 0.6291], ["O", 0.5761, 0.0221, 0.8156], ["Si", 0.7307, 0.4007, 0.7642], ["O", 0.1557, 0.6684, 0.6768], ["O", 0.4624, 0.0829, 0.8654], ["O", 0.1928, 0.846, 0.9042], ["O", 0.3129, 0.6735, 0.9627], ["O", 0.852, 0.5528, 0.7803], ["O", 0.6702, 0.3376, 0.8499], ["Zr", 0.6313, 0.4672, 0.6512], ["O", 0.8158, 0.1398, 0.6256], ["Zr", 0.2001, 0.5123, 0.6543], ["Zr", 0.9626, 0.1601, 0.6653], ["Zr", 0.6078, 0.8234, 0.7072], ["O", 0.4934, 0.0288, 0.9659], ["Zr", 0.8455, 0.1473, 0.7421], ["O", 0.8218, 0.1665, 0.966], ["O", 0.4725, 0.3384, 0.6768], ["O", 0.3265, 0.661, 0.6246], ["O", 0.6721, 0.5513, 0.9194], ["O", 0.8327, 0.6685, 0.9655], ["O", 0.6632, 0.8501, 0.6244], ["O", 0.3263, 0.5167, 0.8162], ["Si", 0.9725, 0.1249, 0.8018], ["O", 0.2012, 0.7972, 0.7293], ["O", 0.7373, 0.0988, 0.8613], ["O", 0.1187, 0.3413, 0.9106], ["Zr", 0.6188, 0.6656, 0.8696], ["Si", 0.2726, 0.8111, 0.6978], ["O", 0.6498, 0.0632, 0.9203], ["Zr", 0.9963, 0.6673, 0.651], ["Si", 0.9821, 0.9895, 0.9332], ["Zr", 0.2025, 0.0267, 0.656], ["O", 0.0498, 0.8539, 0.7933], ["O", 0.3543, 0.1729, 0.9661], ["Si", 0.508, 0.4793, 0.74], ["O", 0.6766, 0.8833, 0.9631], ["O", 0.3329, 0.154, 0.6252], ["Si", 0.3311, 0.3349, 0.6909], ["O", 0.5165, 0.5453, 0.9646], ["O", 0.5362, 0.6755, 0.9098], ["O", 0.2372, 0.1671, 0.8719], ["O", 0.8265, 0.65, 0.6249], ["O", 0.0205, 0.8405, 0.6765], ["O", 0.9934, 0.5712, 0.8382], ["O", 0.6212, 0.5851, 0.8214], ["Zr", 0.3037, 0.0514, 0.8916], ["O", 0.1114, 0.3944, 0.8569], ["O", 0.5261, 0.9996, 0.6255], ["Zr", 0.1229, 0.5026, 0.8141], ["Zr", 0.1558, 0.6777, 0.9382], ["O", 0.7989, 0.3094, 0.7503], ["Si", 0.8753, 0.7444, 0.6973], ["Zr", 0.0256, 0.7007, 0.875], ["O", 0.8135, 0.5845, 0.6793], ["Zr", 0.7738, 0.5141, 0.8262], ["O", 0.7072, 0.0063, 0.6715], ["O", 0.6127, 0.8232, 0.8492], ["O", 0.9629, 0.099, 0.7678], ["O", 0.9133, 0.7287, 0.7298], ["O", 0.0151, 0.5225, 0.6249], ["O", 0.6423, 0.3153, 0.9648], ["Si", 0.2064, 0.2914, 0.9312], ["O", 0.161, 0.8292, 0.9649], ["O", 0.1326, 0.6172, 0.7814], ["O", 0.989, 0.9831, 0.9673], ["O", 0.9366, 0.1415, 0.707], ["Si", 0.8354, 0.6619, 0.9312], ["O", 0.483, 0.1772, 0.9179], ["O", 0.3603, 0.3473, 0.7254], ["Si", 0.6798, 0.9842, 0.8351], ["O", 0.1153, 0.8894, 0.8509], ["O", 0.6407, 0.3266, 0.7941], ["O", 0.8183, 0.013, 0.8157]]}, "structure_after_r2scan": {"lattice_angstrom": [[9.228, 5.328, 0.0], [-9.228, 5.328, 0.0], [0.0, 0.0, 46.44]], "sites_fractional": [["Si", 0.0016, 0.5, 0.5893], ["Si", 0.165, 0.8323, 0.5897], ["Si", 0.0027, 0.0025, 0.593], ["Si", 0.167, 0.3319, 0.591], ["Si", 0.3331, 0.665, 0.59], ["Si", 0.3343, 0.1647, 0.5903], ["Si", 0.4997, 0.4994, 0.5898], ["Si", 0.6657, 0.8317, 0.589], ["Si", 0.5014, 0.9972, 0.59], ["Si", 0.6671, 0.3322, 0.5898], ["Si", 0.8313, 0.6636, 0.5893], ["Si", 0.8324, 0.1629, 0.5896], ["C", 0.1672, 0.6672, 0.5763], ["C", 0.3343, 0.9975, 0.5772], ["C", 0.1675, 0.166, 0.5774], ["C", 0.3327, 0.4981, 0.5767], ["C", 0.4991, 0.8312, 0.576], ["C", 0.5001, 0.332, 0.5767], ["C", 0.6665, 0.6661, 0.5765], ["C", 0.8358, 0.9989, 0.5769], ["C", 0.667, 0.1656, 0.5768], ["C", 0.8339, 0.4983, 0.5761], ["C", 0.9987, 0.834, 0.5775], ["C", 0.999, 0.331, 0.5773], ["Si", 0.1668, 0.6671, 0.5358], ["Si", 0.3336, 0.9992, 0.5361], ["Si", 0.1665, 0.1665, 0.5365], ["Si", 0.3331, 0.4993, 0.5361], ["Si", 0.4993, 0.8327, 0.5357], ["Si", 0.4996, 0.3329, 0.536], ["Si", 0.6666, 0.6667, 0.5358], ["Si", 0.8346, 0.9998, 0.5361], ["Si", 0.6667, 0.1665, 0.5359], ["Si", 0.8335, 0.4995, 0.5357], ["Si", 0.9995, 0.8339, 0.5363], ["Si", 0.9995, 0.3325, 0.5361], ["C", 0.1667, 0.5, 0.5224], ["C", 0.3333, 0.8333, 0.5224], ["C", 0.1667, 1.0, 0.5224], ["C", 0.3333, 0.3333, 0.5224], ["C", 0.5, 0.6667, 0.5224], ["C", 0.5, 0.1667, 0.5224], ["C", 0.6667, 0.5, 0.5224], ["C", 0.8333, 0.8333, 0.5224], ["C", 0.6667, 1.0, 0.5224], ["C", 0.8333, 0.3333, 0.5224], ["C", 0.0, 0.6667, 0.5224], ["C", 0.0, 0.1667, 0.5224], ["Si", 0.1667, 0.5, 0.4817], ["Si", 0.3333, 0.8333, 0.4817], ["Si", 0.1667, 1.0, 0.4817], ["Si", 0.3333, 0.3333, 0.4817], ["Si", 0.5, 0.6667, 0.4817], ["Si", 0.5, 0.1667, 0.4817], ["Si", 0.6667, 0.5, 0.4817], ["Si", 0.8333, 0.8333, 0.4817], ["Si", 0.6667, 1.0, 0.4817], ["Si", 0.8333, 0.3333, 0.4817], ["Si", 0.0, 0.6667, 0.4817], ["Si", 0.0, 0.1667, 0.4817], ["C", 0.1667, 0.6667, 0.4681], ["C", 0.3333, 0.0, 0.4681], ["C", 0.1667, 0.1667, 0.4681], ["C", 0.3333, 0.5, 0.4681], ["C", 0.5, 0.8333, 0.4681], ["C", 0.5, 0.3333, 0.4681], ["C", 0.6667, 0.6667, 0.4681], ["C", 0.8333, 0.0, 0.4681], ["C", 0.6667, 0.1667, 0.4681], ["C", 0.8333, 0.5, 0.4681], ["C", 0.0, 0.8333, 0.4681], ["C", 0.0, 0.3333, 0.4681], ["Si", 0.1667, 0.6667, 0.4274], ["Si", 0.3333, 0.0, 0.4274], ["Si", 0.1667, 0.1667, 0.4274], ["Si", 0.3333, 0.5, 0.4274], ["Si", 0.5, 0.8333, 0.4274], ["Si", 0.5, 0.3333, 0.4274], ["Si", 0.6667, 0.6667, 0.4274], ["Si", 0.8333, 0.0, 0.4274], ["Si", 0.6667, 0.1667, 0.4274], ["Si", 0.8333, 0.5, 0.4274], ["Si", 0.0, 0.8333, 0.4274], ["Si", 0.0, 0.3333, 0.4274], ["C", 1.0, 0.5, 0.414], ["C", 0.1667, 0.8333, 0.414], ["C", 0.0, 0.0, 0.414], ["C", 0.1667, 0.3333, 0.414], ["C", 0.3333, 0.6667, 0.414], ["C", 0.3333, 0.1667, 0.414], ["C", 0.5, 0.5, 0.414], ["C", 0.6667, 0.8333, 0.414], ["C", 0.5, 1.0, 0.414], ["C", 0.6667, 0.3333, 0.414], ["C", 0.8333, 0.6667, 0.414], ["C", 0.8333, 0.1667, 0.414], ["Si", 1.0, 0.5, 0.3732], ["Si", 0.1667, 0.8333, 0.3732], ["Si", 0.0, 0.0, 0.3732], ["Si", 0.1667, 0.3333, 0.3732], ["Si", 0.3333, 0.6667, 0.3732], ["Si", 0.3333, 0.1667, 0.3732], ["Si", 0.5, 0.5, 0.3732], ["Si", 0.6667, 0.8333, 0.3732], ["Si", 0.5, 1.0, 0.3732], ["Si", 0.6667, 0.3333, 0.3732], ["Si", 0.8333, 0.6667, 0.3732], ["Si", 0.8333, 0.1667, 0.3732], ["C", 0.1667, 0.6667, 0.3597], ["C", 0.3333, 0.0, 0.3597], ["C", 0.1667, 0.1667, 0.3597], ["C", 0.3333, 0.5, 0.3597], ["C", 0.5, 0.8333, 0.3597], ["C", 0.5, 0.3333, 0.3597], ["C", 0.6667, 0.6667, 0.3597], ["C", 0.8333, 0.0, 0.3597], ["C", 0.6667, 0.1667, 0.3597], ["C", 0.8333, 0.5, 0.3597], ["C", 0.0, 0.8333, 0.3597], ["C", 0.0, 0.3333, 0.3597], ["H", 0.1667, 0.6667, 0.3366], ["H", 0.3333, 0.0, 0.3366], ["H", 0.1667, 0.1667, 0.3366], ["H", 0.3333, 0.5, 0.3366], ["H", 0.5, 0.8333, 0.3366], ["H", 0.5, 0.3333, 0.3366], ["H", 0.6667, 0.6667, 0.3366], ["H", 0.8333, 0.0, 0.3366], ["H", 0.6667, 0.1667, 0.3366], ["H", 0.8333, 0.5, 0.3366], ["H", 0.0, 0.8333, 0.3366], ["H", 0.0, 0.3333, 0.3366], ["Si", 0.0023, 0.5019, 0.9992], ["Si", 0.165, 0.8323, 1.0], ["Si", 0.9976, 0.9964, 0.0019], ["Si", 0.1675, 0.3302, 0.9992], ["Si", 0.3291, 0.6674, 0.9981], ["Si", 0.3341, 0.1674, 0.0014], ["Si", 0.5022, 0.5084, 0.9992], ["Si", 0.6681, 0.8428, 0.9986], ["Si", 0.497, 0.0025, 0.0011], ["Si", 0.6647, 0.333, 0.0003], ["Si", 0.8331, 0.667, 0.0004], ["Si", 0.8323, 0.168, 0.0009], ["C", 0.1662, 0.6673, 0.0139], ["C", 0.3305, 0.9996, 0.0143], ["C", 0.1661, 0.1651, 0.0135], ["C", 0.3321, 0.5011, 0.0121], ["C", 0.4979, 0.8341, 0.0121], ["C", 0.5004, 0.339, 0.0133], ["C", 0.6685, 0.6735, 0.0125], ["C", 0.8336, 0.0023, 0.0142], ["C", 0.6659, 0.1679, 0.0143], ["C", 0.8327, 0.4991, 0.0127], ["C", 0.999, 0.8313, 0.0141], ["C", 0.0018, 0.3342, 0.0124], ["Si", 0.1667, 0.6667, 0.054], ["Si", 0.3324, 0.9993, 0.0545], ["Si", 0.1667, 0.1664, 0.0543], ["Si", 0.3328, 0.5002, 0.0535], ["Si", 0.4993, 0.8331, 0.0536], ["Si", 0.5002, 0.3349, 0.0541], ["Si", 0.667, 0.6684, 0.0537], ["Si", 0.8328, 0.9999, 0.0544], ["Si", 0.6665, 0.1669, 0.0545], ["Si", 0.8332, 0.4995, 0.0539], ["Si", 0.9999, 0.8324, 0.0545], ["Si", 0.0007, 0.3337, 0.0537], ["C", 0.1667, 0.5, 0.0677], ["C", 0.3333, 0.8333, 0.0677], ["C", 0.1667, 1.0, 0.0677], ["C", 0.3333, 0.3333, 0.0677], ["C", 0.5, 0.6667, 0.0677], ["C", 0.5, 0.1667, 0.0677], ["C", 0.6667, 0.5, 0.0677], ["C", 0.8333, 0.8333, 0.0677], ["C", 0.6667, 1.0, 0.0677], ["C", 0.8333, 0.3333, 0.0677], ["C", 0.0, 0.6667, 0.0677], ["C", 0.0, 0.1667, 0.0677], ["Si", 0.1667, 0.5, 0.1084], ["Si", 0.3333, 0.8333, 0.1084], ["Si", 0.1667, 1.0, 0.1084], ["Si", 0.3333, 0.3333, 0.1084], ["Si", 0.5, 0.6667, 0.1084], ["Si", 0.5, 0.1667, 0.1084], ["Si", 0.6667, 0.5, 0.1084], ["Si", 0.8333, 0.8333, 0.1084], ["Si", 0.6667, 1.0, 0.1084], ["Si", 0.8333, 0.3333, 0.1084], ["Si", 0.0, 0.6667, 0.1084], ["Si", 0.0, 0.1667, 0.1084], ["C", 0.1667, 0.6667, 0.122], ["C", 0.3333, 0.0, 0.122], ["C", 0.1667, 0.1667, 0.122], ["C", 0.3333, 0.5, 0.122], ["C", 0.5, 0.8333, 0.122], ["C", 0.5, 0.3333, 0.122], ["C", 0.6667, 0.6667, 0.122], ["C", 0.8333, 0.0, 0.122], ["C", 0.6667, 0.1667, 0.122], ["C", 0.8333, 0.5, 0.122], ["C", 0.0, 0.8333, 0.122], ["C", 0.0, 0.3333, 0.122], ["Si", 0.1667, 0.6667, 0.1627], ["Si", 0.3333, 0.0, 0.1627], ["Si", 0.1667, 0.1667, 0.1627], ["Si", 0.3333, 0.5, 0.1627], ["Si", 0.5, 0.8333, 0.1627], ["Si", 0.5, 0.3333, 0.1627], ["Si", 0.6667, 0.6667, 0.1627], ["Si", 0.8333, 0.0, 0.1627], ["Si", 0.6667, 0.1667, 0.1627], ["Si", 0.8333, 0.5, 0.1627], ["Si", 0.0, 0.8333, 0.1627], ["Si", 0.0, 0.3333, 0.1627], ["C", 1.0, 0.5, 0.1761], ["C", 0.1667, 0.8333, 0.1761], ["C", 0.0, 0.0, 0.1761], ["C", 0.1667, 0.3333, 0.1761], ["C", 0.3333, 0.6667, 0.1761], ["C", 0.3333, 0.1667, 0.1761], ["C", 0.5, 0.5, 0.1761], ["C", 0.6667, 0.8333, 0.1761], ["C", 0.5, 1.0, 0.1761], ["C", 0.6667, 0.3333, 0.1761], ["C", 0.8333, 0.6667, 0.1761], ["C", 0.8333, 0.1667, 0.1761], ["Si", 1.0, 0.5, 0.2169], ["Si", 0.1667, 0.8333, 0.2169], ["Si", 0.0, 0.0, 0.2169], ["Si", 0.1667, 0.3333, 0.2169], ["Si", 0.3333, 0.6667, 0.2169], ["Si", 0.3333, 0.1667, 0.2169], ["Si", 0.5, 0.5, 0.2169], ["Si", 0.6667, 0.8333, 0.2169], ["Si", 0.5, 1.0, 0.2169], ["Si", 0.6667, 0.3333, 0.2169], ["Si", 0.8333, 0.6667, 0.2169], ["Si", 0.8333, 0.1667, 0.2169], ["C", 0.1667, 0.6667, 0.2305], ["C", 0.3333, 0.0, 0.2305], ["C", 0.1667, 0.1667, 0.2305], ["C", 0.3333, 0.5, 0.2305], ["C", 0.5, 0.8333, 0.2305], ["C", 0.5, 0.3333, 0.2305], ["C", 0.6667, 0.6667, 0.2305], ["C", 0.8333, 0.0, 0.2305], ["C", 0.6667, 0.1667, 0.2305], ["C", 0.8333, 0.5, 0.2305], ["C", 0.0, 0.8333, 0.2305], ["C", 0.0, 0.3333, 0.2305], ["H", 0.1667, 0.6667, 0.2535], ["H", 0.3333, 0.0, 0.2535], ["H", 0.1667, 0.1667, 0.2535], ["H", 0.3333, 0.5, 0.2535], ["H", 0.5, 0.8333, 0.2535], ["H", 0.5, 0.3333, 0.2535], ["H", 0.6667, 0.6667, 0.2535], ["H", 0.8333, 0.0, 0.2535], ["H", 0.6667, 0.1667, 0.2535], ["H", 0.8333, 0.5, 0.2535], ["H", 0.0, 0.8333, 0.2535], ["H", 0.0, 0.3333, 0.2535], ["O", 0.0143, 0.5124, 0.9643], ["Si", 0.4602, 0.465, 0.8055], ["Zr", 0.5078, 0.1398, 0.8221], ["O", 0.1741, 0.3118, 0.9641], ["Zr", 0.6768, 0.1809, 0.887], ["O", 0.3056, 0.9463, 0.6809], ["Si", 0.7441, 0.0255, 0.9434], ["O", 0.3972, 0.2994, 0.8175], ["O", 0.1572, 0.3337, 0.6261], ["O", 0.6626, 0.9433, 0.7371], ["O", 0.8743, 0.0365, 0.9232], ["O", 0.3244, 0.4633, 0.6792], ["O", 0.3765, 0.3727, 0.9232], ["Si", 0.6608, 0.9858, 0.6386], ["O", 0.4695, 0.4806, 0.7717], ["O", 0.439, 0.4539, 0.8669], ["O", 0.6684, 0.3387, 0.6252], ["O", 0.1368, 0.5761, 0.8939], ["Si", 0.5159, 0.5331, 0.9297], ["O", 0.1487, 0.1064, 0.9245], ["O", 0.0965, 0.0766, 0.817], ["Zr", 0.0474, 0.7063, 0.7598], ["O", 0.9133, 0.8223, 0.9185], ["Si", 0.4964, 0.1687, 0.9525], ["O", 0.0206, 0.2736, 0.8055], ["O", 0.5119, 0.5042, 0.6249], ["O", 0.5578, 0.6112, 0.7226], ["O", 0.9401, 0.6045, 0.9168], ["O", 0.7715, 0.7948, 0.6888], ["Zr", 0.2621, 0.3056, 0.8488], ["O", 0.1848, 0.176, 0.6779], ["O", 0.8117, 0.6282, 0.862], ["Si", 0.0581, 0.4013, 0.8884], ["O", 0.6274, 0.4082, 0.7406], ["O", 0.886, 0.3348, 0.8906], ["O", 0.4074, 0.7712, 0.6952], ["O", 0.1497, 0.8327, 0.6257], ["O", 0.3066, 0.0134, 0.8107], ["O", 0.0101, 0.3446, 0.6701], ["Si", 0.1371, 0.9431, 0.8176], ["O", 0.0158, 0.0169, 0.6288], ["O", 0.5799, 0.0024, 0.8157], ["Si", 0.7266, 0.3782, 0.763], ["O", 0.1496, 0.6558, 0.6763], ["O", 0.4622, 0.0692, 0.8653], ["O", 0.191, 0.8329, 0.9033], ["O", 0.3135, 0.6682, 0.9629], ["O", 0.8487, 0.5301, 0.7789], ["O", 0.674, 0.3151, 0.8482], ["Zr", 0.6304, 0.461, 0.6507], ["O", 0.8137, 0.1342, 0.6259], ["Zr", 0.202, 0.5058, 0.6542], ["Zr", 0.9669, 0.1528, 0.6636], ["Zr", 0.6028, 0.8053, 0.7057], ["O", 0.4934, 0.0252, 0.966], ["Zr", 0.8418, 0.1265, 0.7401], ["O", 0.8223, 0.1603, 0.9659], ["O", 0.4733, 0.3257, 0.676], ["O", 0.3254, 0.6559, 0.6248], ["O", 0.672, 0.5445, 0.9194], ["O", 0.8317, 0.6618, 0.9653], ["O", 0.6622, 0.8465, 0.6242], ["O", 0.3279, 0.4954, 0.8159], ["Si", 0.971, 0.1022, 0.8015], ["O", 0.2019, 0.7787, 0.7288], ["O", 0.7313, 0.0704, 0.8626], ["O", 0.119, 0.3301, 0.911], ["Zr", 0.6153, 0.6402, 0.8691], ["Si", 0.2697, 0.7953, 0.6969], ["O", 0.6482, 0.0524, 0.9206], ["Zr", 0.9935, 0.6577, 0.65], ["Si", 0.9818, 0.9816, 0.9332], ["Zr", 0.204, 0.0156, 0.6554], ["O", 0.0495, 0.8306, 0.7918], ["O", 0.3542, 0.169, 0.9661], ["Si", 0.5068, 0.4611, 0.739], ["O", 0.6755, 0.8763, 0.9632], ["O", 0.332, 0.1482, 0.6251], ["Si", 0.3318, 0.3232, 0.6898], ["O", 0.5145, 0.5395, 0.9644], ["O", 0.5281, 0.6573, 0.9081], ["O", 0.2269, 0.1409, 0.8711], ["O", 0.8252, 0.6453, 0.6247], ["O", 0.0206, 0.8311, 0.6763], ["O", 0.9928, 0.5505, 0.8374], ["O", 0.6199, 0.5601, 0.8208], ["Zr", 0.3044, 0.0385, 0.8921], ["O", 0.1182, 0.3826, 0.8571], ["O", 0.5248, 0.9964, 0.6254], ["Zr", 0.1253, 0.483, 0.8137], ["Zr", 0.1564, 0.6703, 0.9387], ["O", 0.7962, 0.289, 0.7488], ["Si", 0.8753, 0.733, 0.6968], ["Zr", 0.0234, 0.6816, 0.8744], ["O", 0.8148, 0.574, 0.6789], ["Zr", 0.7753, 0.4925, 0.825], ["O", 0.6982, 0.9936, 0.6718], ["O", 0.6067, 0.7961, 0.848], ["O", 0.9518, 0.076, 0.7675], ["O", 0.9126, 0.7143, 0.7292], ["O", 0.0141, 0.514, 0.6248], ["O", 0.6414, 0.3116, 0.9648], ["Si", 0.2075, 0.2819, 0.9318], ["O", 0.1609, 0.8235, 0.9647], ["O", 0.1267, 0.5886, 0.7803], ["O", 0.9873, 0.9772, 0.9673], ["O", 0.9348, 0.12, 0.7054], ["Si", 0.836, 0.6543, 0.9312], ["O", 0.483, 0.1681, 0.9178], ["O", 0.3577, 0.3317, 0.7244], ["Si", 0.6796, 0.9605, 0.8356], ["O", 0.1085, 0.8645, 0.8492], ["O", 0.639, 0.3034, 0.793], ["O", 0.8233, 0.9925, 0.8177]]}, "definitions": "The barrier for holes is the channel's valence edge less the insulator's, and that for electrons is the insulator's conduction edge less the channel's. By our own rule, the glass's valence edge passes over one filled level for every 20 anions, which in oxides usually puts it 0.2 to 0.7 eV under the highest, and with nitrogen can put it further. Its conduction edge passes over up to as many empty levels that are spread over fewer than ten atoms.", "run_times": ["r²SCAN and HSE06 on the channel's crystal (8 atoms): 8 s on 16 vCPUs (Intel Xeon).", "melt, quench and vibrations of the glass with PET-MAD, 6 runs (108 atoms): 3,154 to 3,234 s each on 4 vCPUs (AMD EPYC).", "r²SCAN relaxation of the glass in the DFT code, 6 runs (108 atoms): 109 to 678 s each on 16 vCPUs (AMD EPYC, Intel Xeon).", "levels of the glass in the DFT code, once with HSE06 and twice with dielectric-dependent PBE0, 6 runs (108 atoms): 219 to 726 s each on 16 vCPUs (AMD EPYC, Intel Xeon).", "melt and quench of the insulator on the channel with PET-MAD, 10 runs (282 atoms): 818 to 1,541 s each on 16 vCPUs (AMD EPYC, Intel Xeon).", "r²SCAN relaxation of the stack in the DFT code, 10 runs (378 atoms): 175 to 393 s each on 16 vCPUs (AMD EPYC, Intel Xeon)."]}